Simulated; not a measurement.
{"formula": "NbVNiPt", "space_group": "Pmmm", "property": "relaxed structure and formation energy", "method": {"name": "r²SCAN", "program": "dft", "known_error": "On alloys and other crystals with few anions or none in our tests, it missed measured formation enthalpies by 0.05 eV per atom and volumes by 1.5% on average. Its competing phases and elements may have used any of our builds. Put on one zero, their energies agreed within 0.13 meV per atom in nine of ten, but about one magnetic run in fifty ended in another state."}, "notes": ["A learned potential took the relaxation's first steps, and DFT finished it. No distortion of lower symmetry was looked for, except any that an order of spins or orbitals brings, so the crystal may be unstable against one.", "The values with spin–orbit coupling rest on a further run, with no atom moved. All the others leave it out.", "The hull is built from a list of measured and predicted phases of these elements, in the same method. Most of those were relaxed by a learned potential and then loosely by DFT, which in a few left the potential's cell as it was.", "In our tests the cohesive energies of 22 transition metals missed by 0.4 eV per atom on average, and a compound carries its elements' errors in proportion.", "The states at the Fermi level are averaged over about 0.1 eV.", "Our list of phases has no other structure of this formula, so none was compared."], "values": {"formation_energy_eV_per_atom": -0.421, "energy_above_hull_meV_per_atom": 73, "cohesive_energy_eV_per_atom": 5.78, "band_gap_eV": 0.0, "states_at_fermi_level_per_eV_per_atom": 0.7, "unenhanced_sommerfeld_coefficient_mJ_per_K2_per_mol_of_atoms": 1.65, "density_g_per_cm3": 11.79, "volume_Å3_per_atom": 14.0, "magnetic_order": "none", "formation_energy_with_spin_orbit_eV_per_atom": -0.424, "band_gap_with_spin_orbit_eV": 0.0, "states_at_fermi_level_with_spin_orbit_per_eV_per_atom": 0.71, "dimensions_of_bonding": 3, "is_polar": false, "nearest_neighbours_Å": {"Nb–V": 2.66, "Ni–Pt": 2.66}, "neighbours": {"Nb": "4 V at 2.66 Å, 4 Ni at 2.70 Å and 4 Pt at 2.76 Å [cuboctahedron]", "V": "4 Nb at 2.66 Å, 4 Pt at 2.70 Å and 4 Ni at 2.76 Å [cuboctahedron]", "Ni": "4 Pt at 2.66 Å, 4 Nb at 2.70 Å and 4 V at 2.76 Å [cuboctahedron]", "Pt": "4 Ni at 2.66 Å, 4 V at 2.70 Å and 4 Nb at 2.76 Å [cuboctahedron]"}, "shortest_distances_of_other_pairs_Å": {"Nb–Nb": 3.68, "V–V": 3.68, "Ni–Ni": 3.68, "Pt–Pt": 3.68}, "lowest_mixture_of_other_formulas": [{"formula": "NbNi3", "space_group": "Pmmn", "share_of_atoms": 0.333, "formation_energy_eV_per_atom": -0.281, "structure_is_from": "the Materials Project"}, {"formula": "NbPt", "space_group": "P4/mmm", "share_of_atoms": 0.333, "formation_energy_eV_per_atom": -0.71, "structure_is_by_analogy": true}, {"formula": "V3Pt", "space_group": "Pm-3n", "share_of_atoms": 0.333, "formation_energy_eV_per_atom": -0.492, "structure_is_from": "the Materials Project"}], "energy_above_that_mixture_meV_per_atom": 73}, "structure": {"cell": {"a": 3.682, "b": 3.846, "c": 3.954}, "sites": [["Nb", "1a", 0, 0, 0], ["V", "1f", 0.5, 0.5, 0], ["Ni", "1d", 0.5, 0, 0.5], ["Pt", "1g", 0, 0.5, 0.5]], "relaxed_in": "r²SCAN", "before_relaxation": {"source": "a calculated one from the Alexandria database", "space_group": "Pmmm", "cell": {"a": 3.711, "b": 3.883, "c": 3.989}, "sites": [["Nb", "1a", 0, 0, 0], ["V", "1f", 0.5, 0.5, 0], ["Ni", "1d", 0.5, 0, 0.5], ["Pt", "1g", 0, 0.5, 0.5]]}}, "notes_on_the_results": {"notes": ["The formation energy is relative to bcc Nb, bcc V, ferromagnetic fcc Ni and fcc Pt.", "No lower state came from starting with parallel or opposed spins."]}, "run_times": {"relaxation_and_ground_state": ["The learned potential PET-OMat, first guess at the structure, which DFT may not use (4 atoms): 8 s on 4 vCPUs (Intel Xeon).", "r²SCAN single point, 11 runs: from 9 s (4 atoms, 864 k-points, light settings) to 38 s (8 atoms, 432 k-points, spin-polarised, light settings) on 4 vCPUs (Intel Xeon), summing to 4.1 min.", "r²SCAN relaxation (4 atoms, 640 k-points, 6 steps): 15 s on 4 vCPUs (Intel Xeon).", "r²SCAN relaxation (4 atoms, 3,744 k-points, 4 steps): 14 s on 16 vCPUs (AMD EPYC).", "r²SCAN single point with band energies (4 atoms, 784 k-points, bands at 601 k-points): 16 s on 4 vCPUs (Intel Xeon).", "r²SCAN single point with density of states (4 atoms, 2,662 k-points): 18 s on 4 vCPUs (Intel Xeon).", "r²SCAN+SOC single point with density of states (4 atoms, 2,662 k-points): 18 s on 16 vCPUs (AMD EPYC).", "Together these used 29 vCPU-minutes."]}}